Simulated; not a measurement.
{"formula": "YZn3Sb3", "space_group": "P6_3/mmc", "property": "electric field gradients and quadrupole couplings", "method": {"name": "r²SCAN+rVV10", "program": "dft", "known_error": "In our tests on 74 crystals, 83 quadrupole couplings of various elements lay typically 10% from the measured ones, and within 25% four times in five, though small ones can be far off."}, "notes": ["The gradients are for atoms at rest. Vzz is the tensor's principal value of largest size. A coupling is the size of eQVzz/h, for the isotope's tabulated quadrupole moment Q (Stone, IAEA, INDC(NDS)-0833, 2021). A site's number counts its element's sites in the structure's order.", "Spin–orbit coupling is left out, which can move the gradients at and beside Sb. In our tests it moved some heavy elements' by next to nothing, and Bi's in Bi₂Se₃ by over half."], "caution": "The crystal's structure or ground state is in some doubt; see the notes after the results.", "values": {"sites": {"Y": {"Vzz_1e21_V_per_m2": 1.71, "asymmetry": 0.0}, "Zn1": {"Vzz_1e21_V_per_m2": 13.3, "asymmetry": 0.0, "isotope": "67Zn", "quadrupole_coupling_size_MHz": 39.2, "highest_NQR_line_MHz": 11.8}, "Zn2": {"Vzz_1e21_V_per_m2": -0.069, "asymmetry": 0.0, "isotope": "67Zn", "quadrupole_coupling_size_MHz": 0.204, "highest_NQR_line_MHz": 0.061}, "Sb1": {"Vzz_1e21_V_per_m2": 11.4, "asymmetry": 0.0, "Vzz_axis": "along c (towards a neighbouring Zn)", "isotope": "121Sb", "quadrupole_coupling_size_MHz": 150, "highest_NQR_line_MHz": 44.9}, "Sb2": {"Vzz_1e21_V_per_m2": -7.95, "asymmetry": 0.0, "Vzz_axis": "along c", "isotope": "121Sb", "quadrupole_coupling_size_MHz": 104, "highest_NQR_line_MHz": 31.3}}}, "structure": {"cell": {"a": 4.398, "c": 21.589}, "sites": [["Y", "2a", 0, 0, 0], ["Zn", "2c", "1/3", "2/3", 0.25], ["Zn", "4f", "1/3", "2/3", 0.6262], ["Sb", "2d", "1/3", "2/3", 0.75], ["Sb", "4f", "1/3", "2/3", 0.0848]], "relaxed_in": "r²SCAN+rVV10", "starting_structure": "a guess, made by putting other elements into another crystal's structure, and relaxing or resizing it with learned potentials"}, "ground_state": {"method": "r²SCAN+rVV10", "program": "dft", "energy_above_hull_meV_per_atom": 45, "magnetic_order": "none"}, "notes_on_the_results": {"notes": ["By Löwdin's projections, Sb1's p orbital along the axis of Vzz holds 1.50 electrons, and the two across it 1.52 each on average; Sb2's p orbital along the axis of Vzz holds 1.49 electrons, and the two across it 1.43 each on average. These counts move charge from anions to cations, so they compare only between sites with like neighbours, and to about 0.03 electron. In our tests an imbalance of under 0.2 electron followed the gradient poorly.", "The remaining notes are on the crystal's structure and ground state.", "In r²SCAN+rVV10, a gap as narrow as this crystal's is often half the real one, or less.", "Spin–orbit coupling takes the ground state's density of states at the Fermi level from 0.00 to 0.06 per eV per atom."]}, "run_times": {"this_property": ["r²SCAN+rVV10 single point with electric field gradients, 2 runs (14 atoms): 10 s (363 k-points) and 19 s (675 k-points) on 16 vCPUs (AMD EPYC).", "r²SCAN+rVV10 single point (14 atoms, 363 k-points): 16 s on 16 vCPUs (AMD EPYC).", "Together these used 12 vCPU-minutes."]}}